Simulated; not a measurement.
{"formula": "CsLiCl2", "space_group": "P4/nmm", "property": "relaxed structure and formation energy", "method": {"name": "r²SCAN+rVV10", "program": "dft", "known_error": "On compounds with a large volume per atom in our tests, it missed measured formation enthalpies by 0.06 eV per atom and volumes by 1.7% on average. Its competing phases and elements may have used one too. Put on one zero, their energies agreed within 0.13 meV per atom in nine of ten, but about one magnetic run in fifty ended in another state."}, "notes": ["A learned potential took the relaxation's first steps, and DFT finished it. No distortion of lower symmetry was looked for, except any that an order of spins or orbitals brings, so the crystal may be unstable against one.", "The hull is built from a list of measured and predicted phases of these elements, in the same method. Most of those were relaxed by a learned potential and then loosely by DFT, which in a few left the potential's cell as it was.", "A label such as Cl1 counts that element's sites, in the structure's order.", "The formation energy is relative to bcc Cs, bcc Li and Cl₂ molecules.", "The gap of a halide in r²SCAN+rVV10 is typically 25 to 35% too narrow, by our tests."], "values": {"formation_energy_eV_per_atom": -2.232, "energy_above_hull_meV_per_atom": 3, "cohesive_energy_eV_per_atom": 3.49, "band_gap_eV": 5.92, "gap_is_direct": false, "least_direct_gap_eV": 6.12, "density_g_per_cm3": 3.16, "volume_Å3_per_atom": 27.66, "magnetic_order": "none", "dimensions_of_bonding": 3, "is_polar": false, "nearest_neighbours_Å": {"Li–Cl": 2.33, "Cs–Cl": 3.44}, "neighbours": {"Cs": "9 Cl (1 at 3.44, 4 at 3.45 and 4 at 3.73 Å) and 1 Li at 3.58 Å", "Li": "5 Cl (1 at 2.33 and 4 at 2.55 Å) [LiCl₅ square pyramid]", "Cl1": "4 Li at 2.55 Å and 4 Cs at 3.73 Å", "Cl2": "1 Li at 2.33 Å and 5 Cs (1 at 3.44 and 4 at 3.45 Å)"}, "shortest_distances_of_other_pairs_Å": {"Li–Li": 3.76}, "lowest_mixture_of_other_formulas": [{"formula": "Cs3Li2Cl5", "space_group": "Imm2", "share_of_atoms": 0.833, "formation_energy_eV_per_atom": -2.257, "structure_is_from": "the Materials Project"}, {"formula": "LiCl", "space_group": "Fm-3m", "share_of_atoms": 0.167, "formation_energy_eV_per_atom": -2.126, "structure_is_from": "the Materials Project"}], "energy_above_that_mixture_meV_per_atom": 3}, "structure": {"origin_choice": 2, "cell": {"a": 4.866, "c": 9.348}, "sites": [["Cs", "2c", 0.25, 0.25, 0.3018], ["Li", "2c", 0.25, 0.25, 0.919], ["Cl", "2a", 0.75, 0.25, 0], ["Cl", "2c", 0.25, 0.25, 0.6695]], "relaxed_in": "r²SCAN+rVV10", "before_relaxation": {"source": "a calculated one from the Materials Project", "space_group": "P4/nmm", "origin_choice": 2, "cell": {"a": 4.901, "c": 9.455}, "sites": [["Cs", "2c", 0.25, 0.25, 0.3027], ["Li", "2c", 0.25, 0.25, 0.9194], ["Cl", "2a", 0.75, 0.25, 0], ["Cl", "2c", 0.25, 0.25, 0.6714]]}}, "notes_on_the_results": {"notes": ["Through its 5 Cl, Li shares edges with 4 Li, and corners with 4 Li (Li–Cl–Li 145°). That count leaves out Cs.", "Another structure of this formula, one from the Materials Project in space group C2/c, lies 1 meV per atom below the crystal, which counts as a tie, and its volume is about 4% larger.", "The relaxed crystal is itself among the listed phases, one from the Materials Project, and the Materials Project or the COD lists a sample in its space group.", "No moments survive from a start with parallel spins.", "The band gap is indirect, from A to Γ. The least direct gap lies at Γ."]}, "run_times": {"relaxation_and_ground_state": ["r²SCAN+rVV10 single point, 2 runs (8 atoms): 11 s (192 k-points) and 14 s (75 k-points, spin-polarised) on 4 vCPUs (AMD EPYC).", "r²SCAN+rVV10 relaxation (8 atoms, 75 k-points, 5 steps): 13 s on 4 vCPUs (AMD EPYC).", "r²SCAN+rVV10 single point with band energies, 6 runs (8 atoms, 75 k-points): from 7 s to 16 s (both of those: bands at 12 k-points) on 4 vCPUs (AMD EPYC), summing to 56 s.", "Together these used 6.3 vCPU-minutes."]}}